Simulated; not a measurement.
{"formula": "SrMg2Ti2O7", "space_group": "Imm2", "property": "band gap under pressure", "method": {"name": "r²SCAN, from cells of slightly less and more volume with the shape and atoms relaxed, at 0 K", "program": "dft", "known_error": "In our tests of r²SCAN on nine mostly stiff crystals without moments, the gap's dE/d ln V was on average 1.0 eV from the measured one and its dE/dP 7 meV per GPa, though a soft crystal's error per GPa can be many times that."}, "notes": ["The remaining notes are on the crystal's structure and ground state.", "The gap in r²SCAN is typically 20 to 30% too narrow, by our tests."], "caution": "Some of these results are doubtful; see the notes after them.", "values": {"gap_slope_with_pressure_meV_per_GPa": -19.0, "gap_slope_with_log_volume_eV": 2.5, "least_direct_gap_slope_with_log_volume_eV": 3.74, "hydrostatic_bulk_modulus_GPa": 132}, "structure": {"cell": {"a": 3.959, "b": 16.518, "c": 4.071}, "sites": [["Sr", "2a", 0, 0, 0], ["Mg", "4d", 0, 0.2502, 0.4616], ["Ti", "4d", 0, 0.3859, 1.0019], ["O", "2b", 0, 0.5, 0.9427], ["O", "4d", 0, 0.1177, 0.459], ["O", "4d", 0, 0.2671, 0.9584], ["O", "4d", 0, 0.3834, 0.4473]], "relaxed_in": "r²SCAN", "starting_structure": "a calculated one from the Alexandria database"}, "ground_state": {"method": "r²SCAN", "program": "dft", "energy_above_hull_meV_per_atom": 39, "band_gap_eV": 2.62, "magnetic_order": "none"}, "notes_on_the_results": {"notes": ["With 2% less and more volume (steps of 0.02 in ln V), and the shape and atoms relaxed, the pressure changes by +2.83 and −2.43 GPa, which is a bulk modulus of 132 GPa. Each 1% of volume changes a by 0.15%, b by 0.24% and c by 0.61%.", "The r²SCAN gap changes by −51 meV when squeezed and by +49 meV when stretched, so dE/d ln V is 2.50 eV and dE/dP is −19.0 meV per GPa.", "The least direct gap changes by −77 meV when squeezed and by +72 meV when stretched, so its dE/d ln V is 3.74 eV and its dE/dP is −28.4 meV per GPa.", "Its elastic constants didn't settle whether the structure is mechanically stable, and these results are for it with its symmetry kept."]}, "run_times": {"this_property": ["r²SCAN relaxation in a fixed cell, 8 runs (12 atoms, 320 k-points): from 5 s (1 step) to 19 s (6 steps) on 16 vCPUs (AMD EPYC), summing to 1.9 min.", "r²SCAN single point with band energies, 3 runs (12 atoms, 64 k-points): from 12 s to 13 s (both of those: bands at 49 k-points) on 4 vCPUs (AMD EPYC), summing to 38 s.", "Together these used 34 vCPU-minutes."]}}